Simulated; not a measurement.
{"formula": "Cs3Sb2Cl9", "space_group": "P-3m1", "property": "relaxed structure and ground state", "method": {"name": "optB88-vdW", "program": "VASP 6.6.1", "in_general": "The crystal is relaxed with density functional theory in VASP, a plane-wave PAW code, using optB88-vdW, a nonlocal van der Waals functional, with spin. DFT starts from a learned potential's guess (PET-MAD or PET-OMat) where that lies near the starting structure, and from the starting structure too where the guess goes far. A few collinear magnetic orders are tried wherever a moment survives, and the relaxation keeps the starting symmetry unless such an order lowers it. All this is at 0 K, for perfectly ordered crystals, without zero-point energy, spin–orbit coupling or a Hubbard U. VASP gives the energies, forces and stresses, and our own optimiser moves the atoms and the cell, with the stress corrected for the finite cutoff."}, "structure": {"cell": {"a": 7.518, "c": 9.286}, "sites": [["Cs", "1a", 0, 0, 0], ["Cs", "2d", "1/3", "2/3", 0.3318], ["Sb", "2d", "1/3", "2/3", 0.8085], ["Cl", "3e", 0.5, 0, 0], ["Cl", "6i", 0.1694, 0.8306, 0.6608]], "relaxed_in": "optB88-vdW", "starting_structure": "a measured one from the Crystallography Open Database", "before_relaxation": {"space_group": "P321", "cell": {"a": 7.633, "c": 9.345}, "sites": [["Cs", "1a", 0, 0, 0], ["Cs", "2d", "1/3", "2/3", 0.3241], ["Sb", "2d", "1/3", "2/3", 0.8139], ["Cl", "3e", 0.4706, 0, 0], ["Cl", "6g", 0.1517, 0.7947, 0.6781]]}}, "values": {"volume_Å3_per_atom": 32.46, "density_g_per_cm3": 3.51, "formation_energy_eV_per_atom": -1.68, "band_gap_eV": 2.34, "least_direct_gap_eV": 2.35, "magnetic_order": "none"}, "measured": ["The calculation began from the structure of COD 8104220 (Zeitschrift für Kristallographie 134, 142, 1971)."], "notes_on_the_results": {"notes": ["Relaxed Cs₃Sb₂Cl₉: space group P-3m1, 14 atoms in the primitive cell, 32.46 Å³ per atom, 3.51 g/cm³", "The crystal began in space group P321 with 14 atoms in the primitive cell, and ended within 0.03 Å of this higher symmetry.", "Neighbours: Cs1 has 12 Cl (6 at 3.76 and 6 at 3.85 Å) [CsCl₁₂ cuboctahedron]. Cs2 has 12 Cl (3 at 3.73, 6 at 3.76 and 3 at 3.77 Å) [CsCl₁₂ cuboctahedron]. Sb has 6 Cl (3 at 2.54 and 3 at 2.81 Å). Cl1 has 2 Sb at 2.81 Å (180° apart) and 4 Cs (2 at 3.76 and 2 at 3.77 Å). Cl2 has 1 Sb at 2.54 Å and 4 Cs (1 at 3.73, 2 at 3.76 and 1 at 3.85 Å).", "DFT ends in this structure both from the starting structure and from a learned potential's guess.", "Formation energy: −1.680 eV per atom, from bcc Cs (space group Im-3m), rhombohedral Sb (space group R-3m) and Cl₂ molecules.", "Magnetism: no moments survive from a start with parallel spins.", "Band gap (optB88-vdW): 2.34 eV, indirect, from Γ to a point near k = (0, 0.17, 0.42). The least direct gap is 2.35 eV, at Γ. Here k is in the reciprocal axes of the conventional cell."]}, "run_times": {"this_calculation": ["VASP, optB88-vdW single point, 2 runs (14 atoms, 18 k-points, spin-polarised, light settings): 1.8 to 1.9 min each on 16 vCPUs (AMD EPYC).", "The learned potential PET-OMat, finite-difference Hessian to precondition DFT's relaxation, 3 runs (14 atoms): 7 to 11 s each on 4 vCPUs, summing to 26 s.", "VASP, optB88-vdW relaxation, 3 runs (14 atoms): from 6.4 min (18 k-points, 5 steps) to 8.2 min (9 k-points, 8 steps) on 16 vCPUs (Intel Xeon), summing to 22 min.", "VASP, optB88-vdW single point with band energies (14 atoms, 18 k-points, bands at 38 k-points): 2.6 min on 16 vCPUs (Intel Xeon).", "Together these used 7.5 vCPU-hours."]}}